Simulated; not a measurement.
{"formula": "Ti3MoIr2", "space_group": "Cmmm", "property": "optical response and colour of a metal", "method": {"name": "r²SCAN", "program": "dft", "known_error": "In our tests on 21 metals, its reflectance near 633 nm missed the measured one by 4 percentage points in the median, but by 19 to 28 in copper, TiN and AuAl₂, and in an earlier test by 38 in VN."}, "notes": ["The spectrum is that of independent particles, without local fields or spin–orbit coupling. The free electrons' damping isn't calculated, but taken as 0.1 eV. The transitions between bands are smeared by 0.1 eV, and their lifetimes, which would smooth peaks and dips, are left out.", "A reflectance is a flat surface's at normal incidence, and the colour is that of its mirror reflection in daylight. They and ε are means over polarisations. The film is free-standing and has that mean ε, and the sunlight is AM1.5G. The sphere is far smaller than the wavelength, and a value for a range is a mean over photon energy. The dip is the lowest clear local minimum from 390 to 750 nm, and its place is only rough.", "The lowest plasmon is taken as the first energy at which ε₁ rises through zero with an ε₂ under 2, or under 5 if that zero is sharp. The strongest peak of energy loss can lie far higher. Over 8 eV ε₁ often grazes zero, so the plasmon can be many eV wide, and another zero could have counted. Its energy hasn't been tested against measurement."], "structure": {"cell": {"a": 4.401, "b": 13.165, "c": 3.099}, "sites": [["Ti", "2a", 0, 0, 0], ["Ti", "4i", 0, 0.3368, 0], ["Mo", "2c", 0.5, 0, 0.5], ["Ir", "4j", 0, 0.1683, 0.5]], "relaxed_in": "r²SCAN", "starting_structure": "a calculated one from the Alexandria database"}, "values": {"unscreened_plasma_energy_of_free_electrons_eV": 3.53, "least_unscreened_plasma_energy_over_polarisations_eV": 3.05, "polarisation_of_plasmon_and_onset": "along c", "lowest_plasmon_eV": 11.51, "interband_onset_eV": null, "reflectance_percent": {"450 nm": 57, "550 nm": 64, "633 nm": 63, "650 nm": 63}, "permittivity_at_633_nm": {"ε1": 6.3, "ε2": 41}, "dip_in_reflectance": {"wavelength_nm": 390, "reflectance_percent": 52}, "interband_ε2": {"0.5 eV": 43, "0.75 eV": 31, "1 eV": 34, "1.25 eV": 40, "1.5 eV": 43, "2 eV": 40, "3 eV": 19, "5 eV": 14}, "colour_CIELAB": {"L*": 83, "a*": -2, "b*": 5, "C*": 5}, "sunlight_absorbed_by_an_opaque_piece_percent": 39, "daylight_through_a_10_nm_film_percent": 11, "width_of_hyperbolic_range_eV": 0.0, "absorption_of_a_small_sphere_in_water_um2_per_um3": {"400 to 700 nm": 9.5, "700 to 1350 nm": 2.5}, "mean_interband_ε2_from_800_to_2500_nm": 36}, "ground_state": {"method": "r²SCAN", "program": "dft", "energy_above_hull_meV_per_atom": 0, "magnetic_order": "none"}, "notes_on_the_results": {"notes": ["The free electrons' plasma energy is 3.53 eV (3.6 along a, 3.1 along b and 3.9 along c). The plasmon is given for light polarised along c, where the crystal conducts best. That polarisation's ε₁ first rises through zero at 0.65 eV, but with an ε₂ of 42 that is too damped to count as a plasmon. The lowest zero that is sharp, or has little loss, is the plasmon at 11.51 eV.", "Up to 8 eV, the mean ε₂ of the transitions between bands has local peaks of 44 at 1.7 eV and 23 at 3.9 eV. For light polarised along c, the ε₂ of the transitions between bands is already over 1 at 0.3 eV, the lowest energy that is looked at, so no onset is given. A clear window, in which it stays under 1 just above the plasmon, is looked for only where the plasmon lies under 5 eV.", "At 633 nm, depending on the polarisation, it reflects 62% along a, 64% along b and 61% along c, a contrast of 3 points.", "The absorption of a small sphere of it in water has no strong, clear peak between 0.5 and 5 eV, but rises to 35 μm² per μm³ by 5 eV. The sphere's plasmon needs ε₁ near −3.5 and a small ε₂.", "From 2.83 eV to 3.85 eV, ε₁ is negative for one polarisation and positive for another, and that is the widest of several such stretches. But to count as hyperbolic it has to be larger in size than ε₂ in both, and no such range is 0.05 eV wide. Within that stretch it comes nearest at 3.40 eV, where ε is 7.3 + 20i along a, 3.6 + 20i along b and −2.5 + 20i along c."]}, "run_times": {"this_property": ["r²SCAN single point with independent-particle optics (6 atoms, 640 k-points, 58 empty bands): 42 min on 4 vCPUs (AMD EPYC)."]}}